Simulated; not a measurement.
{"series": "decomposition of an adsorbed fragment, as the strain changes (reaction: SiH₂* → SiH* + H*; crystal: Ge; face: (001)-2×1; cover of the other sites: none; bridging neighbouring atoms of two dimers in one row (Ge and Ge))", "what_changes": "the strain", "about": "These values are gathered from the members' own records, and the series may have further members that aren't given here. A pair of members is compared in the methods that have both. The methods disagree on it if two put it in opposite orders, each by more than any stated margin, and it's otherwise too close to tell if one is within that margin. Signs are counted likewise. A percentage is null where the mean size is within the margin. Agreement between methods doesn't show that they're right.", "quantities": [{"quantity": "the barrier from the lowest earlier minimum on the surface to the saddle, in eV", "methods_and_checks": ["Plane-wave PAW DFT on slabs in the DFT code, with no zero-point terms. A learned potential proposed the structures, r²SCAN+rVV10 converged them, and any other method is a single point on those. This sort of step missed our check against measurements. Against a barrier that we estimated from the measured lifetime of SiH₃ on Si(001) and an assumed prefactor, with zero-point terms added and the lowest of our mechanisms, r²SCAN+rVV10 was 0.34 eV too low (36% of its size). On the same structures the error was 0.34 eV (37%) in HSE06-D3(BJ), 0.53 eV (56%) in rev-vdW-DF2, 0.40 eV (43%) in RPBE. RPBE has no dispersion term, so can put a state that dispersion binds, as it does a large adsorbed molecule, far too high. The methods' agreement is therefore also counted without it."], "members": [{"member": "strained by −3.0% in its plane", "note": "Its own record lists a doubt.", "r²SCAN+rVV10": 1.17, "HSE06-D3(BJ)": 1.24, "rev-vdW-DF2": 1.11, "RPBE": 1.16}, {"member": "strained by −1.5% in its plane", "r²SCAN+rVV10": 1.15, "HSE06-D3(BJ)": 1.21, "rev-vdW-DF2": 1.09, "RPBE": 1.15}, {"member": "none", "r²SCAN+rVV10": 1.12, "HSE06-D3(BJ)": 1.17, "rev-vdW-DF2": 1.06, "RPBE": 1.13}, {"member": "strained by +1.5% in its plane", "note": "Its own record lists a doubt.", "r²SCAN+rVV10": 1.03, "HSE06-D3(BJ)": 1.06, "rev-vdW-DF2": 0.75, "RPBE": 0.87}], "agreement": {"margin": 0.03, "all methods but RPBE": {"on_each_member's_sign": {"agree": 4, "disagree": 0}, "on_each_pair's_order": {"agree": 4, "disagree": 0, "too_close_to_tell": 2}}, "all methods": {"on_each_member's_sign": {"agree": 4, "disagree": 0}, "on_each_pair's_order": {"agree": 3, "disagree": 0, "too_close_to_tell": 3}}, "HSE06-D3(BJ) against r²SCAN+rVV10": {"on_each_member's_sign": {"agree": 4, "disagree": 0}, "on_each_pair's_order": {"agree": 4, "disagree": 0, "too_close_to_tell": 2}, "mean_difference": 0.0525, "mean_absolute_difference_as_percent_of_the_mean_size": 4.7, "mean_absolute_difference_in_changes_between_members_as_percent_of_their_mean_size": 28.9}, "rev-vdW-DF2 against r²SCAN+rVV10": {"on_each_member's_sign": {"agree": 4, "disagree": 0}, "on_each_pair's_order": {"agree": 4, "disagree": 0, "too_close_to_tell": 2}, "mean_difference": -0.115, "mean_absolute_difference_as_percent_of_the_mean_size": 10.3, "mean_absolute_difference_in_changes_between_members_as_percent_of_their_mean_size": 146.7}, "RPBE against r²SCAN+rVV10": {"on_each_member's_sign": {"agree": 4, "disagree": 0}, "on_each_pair's_order": {"agree": 3, "disagree": 0, "too_close_to_tell": 3}, "mean_difference": -0.04, "mean_absolute_difference_as_percent_of_the_mean_size": 4.0, "mean_absolute_difference_in_changes_between_members_as_percent_of_their_mean_size": 115.6}}}, {"quantity": "the largest rise on the whole way from the reactants to the products, any desorption included, in eV", "methods_and_checks": ["Plane-wave PAW DFT on slabs in the DFT code, with no zero-point terms. A learned potential proposed the structures, r²SCAN+rVV10 converged them, and any other method is a single point on those. This sort of step missed our check against measurements. Against a barrier that we estimated from the measured lifetime of SiH₃ on Si(001) and an assumed prefactor, with zero-point terms added and the lowest of our mechanisms, r²SCAN+rVV10 was 0.34 eV too low (36% of its size). On the same structures the error was 0.34 eV (37%) in HSE06-D3(BJ), 0.53 eV (56%) in rev-vdW-DF2, 0.40 eV (43%) in RPBE. RPBE has no dispersion term, so can put a state that dispersion binds, as it does a large adsorbed molecule, far too high. The methods' agreement is therefore also counted without it."], "members": [{"member": "strained by −3.0% in its plane", "note": "Its own record lists a doubt.", "r²SCAN+rVV10": 1.17, "HSE06-D3(BJ)": 1.24, "rev-vdW-DF2": 1.11, "RPBE": 1.16}, {"member": "strained by −1.5% in its plane", "r²SCAN+rVV10": 1.15, "HSE06-D3(BJ)": 1.21, "rev-vdW-DF2": 1.09, "RPBE": 1.15}, {"member": "none", "r²SCAN+rVV10": 1.12, "HSE06-D3(BJ)": 1.17, "rev-vdW-DF2": 1.06, "RPBE": 1.13}, {"member": "strained by +1.5% in its plane", "note": "Its own record lists a doubt.", "r²SCAN+rVV10": 1.03, "HSE06-D3(BJ)": 1.06, "rev-vdW-DF2": 0.75, "RPBE": 0.87}], "agreement": {"margin": 0.03, "all methods but RPBE": {"on_each_member's_sign": {"agree": 4, "disagree": 0}, "on_each_pair's_order": {"agree": 4, "disagree": 0, "too_close_to_tell": 2}}, "all methods": {"on_each_member's_sign": {"agree": 4, "disagree": 0}, "on_each_pair's_order": {"agree": 3, "disagree": 0, "too_close_to_tell": 3}}, "HSE06-D3(BJ) against r²SCAN+rVV10": {"on_each_member's_sign": {"agree": 4, "disagree": 0}, "on_each_pair's_order": {"agree": 4, "disagree": 0, "too_close_to_tell": 2}, "mean_difference": 0.0525, "mean_absolute_difference_as_percent_of_the_mean_size": 4.7, "mean_absolute_difference_in_changes_between_members_as_percent_of_their_mean_size": 28.9}, "rev-vdW-DF2 against r²SCAN+rVV10": {"on_each_member's_sign": {"agree": 4, "disagree": 0}, "on_each_pair's_order": {"agree": 4, "disagree": 0, "too_close_to_tell": 2}, "mean_difference": -0.115, "mean_absolute_difference_as_percent_of_the_mean_size": 10.3, "mean_absolute_difference_in_changes_between_members_as_percent_of_their_mean_size": 146.7}, "RPBE against r²SCAN+rVV10": {"on_each_member's_sign": {"agree": 4, "disagree": 0}, "on_each_pair's_order": {"agree": 3, "disagree": 0, "too_close_to_tell": 3}, "mean_difference": -0.04, "mean_absolute_difference_as_percent_of_the_mean_size": 4.0, "mean_absolute_difference_in_changes_between_members_as_percent_of_their_mean_size": 115.6}}}, {"quantity": "the reaction energy, in eV", "methods_and_checks": ["Plane-wave PAW DFT on slabs in the DFT code, with no zero-point terms. A learned potential proposed the structures, r²SCAN+rVV10 converged them, and any other method is a single point on those. This sort of step missed our check against measurements. Against a barrier that we estimated from the measured lifetime of SiH₃ on Si(001) and an assumed prefactor, with zero-point terms added and the lowest of our mechanisms, r²SCAN+rVV10 was 0.34 eV too low (36% of its size). On the same structures the error was 0.34 eV (37%) in HSE06-D3(BJ), 0.53 eV (56%) in rev-vdW-DF2, 0.40 eV (43%) in RPBE. RPBE has no dispersion term, so can put a state that dispersion binds, as it does a large adsorbed molecule, far too high. The methods' agreement is therefore also counted without it."], "members": [{"member": "strained by −3.0% in its plane", "note": "Its own record lists a doubt.", "r²SCAN+rVV10": -0.2, "HSE06-D3(BJ)": -0.16, "rev-vdW-DF2": -0.07, "RPBE": 0.01}, {"member": "strained by −1.5% in its plane", "r²SCAN+rVV10": -0.23, "HSE06-D3(BJ)": -0.19, "rev-vdW-DF2": -0.11, "RPBE": -0.03}, {"member": "none", "r²SCAN+rVV10": -0.26, "HSE06-D3(BJ)": -0.22, "rev-vdW-DF2": -0.13, "RPBE": -0.06}, {"member": "strained by +1.5% in its plane", "note": "Its own record lists a doubt.", "r²SCAN+rVV10": -0.38, "HSE06-D3(BJ)": -0.39, "rev-vdW-DF2": -0.46, "RPBE": -0.38}], "agreement": {"margin": 0.03, "all methods but RPBE": {"on_each_member's_sign": {"agree": 4, "disagree": 0}, "on_each_pair's_order": {"agree": 4, "disagree": 0, "too_close_to_tell": 2}}, "all methods": {"on_each_member's_sign": {"agree": 2, "disagree": 0, "too_close_to_tell": 2}, "on_each_pair's_order": {"agree": 4, "disagree": 0, "too_close_to_tell": 2}}, "HSE06-D3(BJ) against r²SCAN+rVV10": {"on_each_member's_sign": {"agree": 4, "disagree": 0}, "on_each_pair's_order": {"agree": 4, "disagree": 0, "too_close_to_tell": 2}, "mean_difference": 0.0275, "mean_absolute_difference_as_percent_of_the_mean_size": 12.1, "mean_absolute_difference_in_changes_between_members_as_percent_of_their_mean_size": 26.3}, "rev-vdW-DF2 against r²SCAN+rVV10": {"on_each_member's_sign": {"agree": 4, "disagree": 0}, "on_each_pair's_order": {"agree": 4, "disagree": 0, "too_close_to_tell": 2}, "mean_difference": 0.075, "mean_absolute_difference_as_percent_of_the_mean_size": 43.0, "mean_absolute_difference_in_changes_between_members_as_percent_of_their_mean_size": 112.3}, "RPBE against r²SCAN+rVV10": {"on_each_member's_sign": {"agree": 2, "disagree": 0, "too_close_to_tell": 2}, "on_each_pair's_order": {"agree": 4, "disagree": 0, "too_close_to_tell": 2}, "mean_difference": 0.153, "mean_absolute_difference_as_percent_of_the_mean_size": 57.0, "mean_absolute_difference_in_changes_between_members_as_percent_of_their_mean_size": 110.5}}}]}